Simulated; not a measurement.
{"reaction": "Cu(hfac)(PH3) → Cu(hfac) + PH3", "what": "Loss of PH3 from (hexafluoroacetylacetonato)(phosphine)copper as a neutral molecule, in the gas", "ligands": {"hfac": "hexafluoroacetylacetonato", "PH3": "phosphine"}, "about": "Each species is calculated as one uncharged molecule in vacuum, in its lowest form found, whatever its form in a real solid, liquid or vapour. Molecules are chosen to fill series, and some have never been made.", "series": ["Loss of L from Cu(hfac)L as a neutral molecule, in the gas", "Loss of PH3 from Cu(PH3)Z as a neutral molecule, in the gas"], "method": {"program": "The DFT code, in Gaussian basis sets, with all electrons and scalar relativity (X2C).", "structures": "Shapes, conformers and spins were searched with the learned potential OrbMol-v2. The lowest few of each spin were then relaxed in PBE0-D3(BJ), which also gave the harmonic vibrations. That used x2c-TZVPPall on C and H, and the energies' basis on other atoms.", "energies": "Single points on those structures, each with a search for lower electronic states, in x2c-TZVPPall (quadruple zeta from K on) with added diffuse functions, and with no counterpoise correction. Open shells are unrestricted, and so is a singlet where that lowers it. Each species has the spin that is lowest in ωB97M-V, which is the main method. ωB97M(2) is a double hybrid. Its second-order term can fail badly for a partly filled d shell, above all in the first row.", "CCSD(T)": "On restricted Hartree–Fock orbitals, in x2c-TZVPPall, plus MP2's change on going to x2c-QZVPPall with added diffuse functions. Hf to Hg instead have cc-pwCVTZ-PP and cc-pwCVQZ-PP, with core potentials. The valence is correlated, with any shells just under it, and the rest is frozen. It isn't extrapolated to a complete basis.", "thermal_terms": "An ideal gas at 1 bar, of rigid rotors with PBE0-D3(BJ)'s unscaled harmonic vibrations. The entropy of modes under about 100 cm⁻¹ is damped by Grimme's formula. Only one conformer counts, so entropies and free energies of floppy molecules are rough. All the methods share these terms, and the spin–orbit shift.", "charges_and_bond_orders": "Intrinsic charges and spin populations come from the DFT code's own form of intrinsic atomic orbitals, and bond orders are Wiberg–Mayer indices in similar orbitals.", "spin_orbit_coupling": "Only degenerate radicals' first-order lowering is counted, from their PBE0 orbitals, or for a free atom from the DFT code's built-in PBE atom."}, "check_against_measurements": "On 25 measured binding enthalpies of neutral ligands (mostly CO on transition metals, and amines and ethers on group 13), ωB97M-V is off by a mean of 13 kJ/mol (12%), and misses the marks that were set beforehand. Its changes between like molecules are 52% off, and 23 of the 27 clear ones have the right sign. The other methods' mean errors are PBE0-D3(BJ) 14% (a miss), r²SCAN-D4 17% (a miss), ωB97M(2) 27% (a miss), CCSD(T) 9.9% on 18. CCSD(T)'s leaves out 2 cases with a free Cu atom or opposed spins, withheld by a rule made after this check showed that such values can be far off.", "check_of_the_search": "Of 139 random reactions that were searched again, with 2.5 times the effort and other random starts, 0 of 263 species and 2 of 32 saddles came out over 4 kJ/mol lower. The largest fall in a barrier was 41 kJ/mol (13%). The reaction enthalpies moved by a mean of 0.1 kJ/mol (0.04%). That leaves out 1 whose repeat hadn't ended.", "products_less_reactants": {"enthalpy_at_298_K_kJ_per_mol": {"ωB97M-V": 140.1, "PBE0-D3(BJ)": 151.6, "r²SCAN-D4": 174.7, "ωB97M(2)": 161.4, "CCSD(T)": 145.5}, "agreement": "The 5 values agree on its sign. They span 35 kJ/mol, or 25% of ωB97M-V's.", "its_parts_kJ_per_mol": {"ωB97M-V electronic energy": 148.2, "spin–orbit shift": 0.0, "PBE0-D3(BJ) zero-point energy": -8.3, "heating to 298 K": 0.2}, "PBE0-D3(BJ)_entropy_at_298_K_J_per_mol_K": 133, "ωB97M-V_Gibbs_energy_at_1_bar_kJ_per_mol": {"298 K": 100, "500 K": 71, "700 K": 42}, "D3(BJ)_dispersion's_part_of_PBE0's_value_kJ_per_mol": 7.3}, "the_broken_bond_in_PBE0-D3(BJ)": {"ligand": "PH3", "distances_Å": {"Cu–P": 2.119}, "bond_order": 0.54, "relaxed_force_constant_N_per_m": 166, "ligand's_intrinsic_charge_e": 0.14, "ligand's_Bader_charge_e": 0.19, "electronic_energy_to_part_the_unrelaxed_fragments_kJ_per_mol": 176, "their_relaxation_afterwards_kJ_per_mol": {"the rest": -13, "the ligand": -4}}, "ceilings_on_the_rate": {"method": "A rough ceiling, as no path was searched: the equilibrium constant, times the rate at which the two products would rejoin if every collision of hard spheres 5 Å across did so, and at most kT/h. A barrier to rejoining, a change of spin or the need to line up makes the real rate lower, perhaps by powers of ten. It's the forward rate alone, in the high-pressure limit, so a small molecule at a reactor's pressure can be far slower, and a surface far faster. The rates aren't checked against measurements, and an error of 10 kJ/mol changes one 8-fold at 300 °C. The methods share their entropies, whose error can be tenfold too, and isn't in the spread.", "200 °C": {"log10_of_the_rate_per_s": {"ωB97M-V": 1.6, "PBE0-D3(BJ)": 0.3, "r²SCAN-D4": -2.2, "ωB97M(2)": -0.8, "CCSD(T)": 1.0}, "spread_across_methods_in_powers_of_ten": 3.8, "in_ωB97M-V": {"set_by": "the products' parting", "ΔH_kJ_per_mol": 138, "log10_of_the_prefactor_of_exp(−ΔH/RT)_per_s": 16.8}}, "300 °C": {"log10_of_the_rate_per_s": {"ωB97M-V": 4.3, "PBE0-D3(BJ)": 3.3, "r²SCAN-D4": 1.2, "ωB97M(2)": 2.4, "CCSD(T)": 3.8}, "spread_across_methods_in_powers_of_ten": 3.1, "in_ωB97M-V": {"set_by": "the products' parting", "ΔH_kJ_per_mol": 136, "log10_of_the_prefactor_of_exp(−ΔH/RT)_per_s": 16.7}}, "400 °C": {"log10_of_the_rate_per_s": {"ωB97M-V": 6.2, "PBE0-D3(BJ)": 5.3, "r²SCAN-D4": 3.5, "ωB97M(2)": 4.6, "CCSD(T)": 5.8}, "spread_across_methods_in_powers_of_ten": 2.7, "in_ωB97M-V": {"set_by": "the products' parting", "ΔH_kJ_per_mol": 135, "log10_of_the_prefactor_of_exp(−ΔH/RT)_per_s": 16.7}}}, "species": [{"species": "Cu(hfac)(PH3)", "name": "(hexafluoroacetylacetonato)(phosphine)copper", "formula": "C5H4CuF6O2P", "spin": "singlet", "starts_relaxed": {"by the learned potential": 40, "by DFT, until clearly higher": 3}, "in_PBE0-D3(BJ)": {"bonds_to_the_centre": [{"ligand": "hfac", "count": 1, "binds": "by 2 of its 2 possible donor atoms", "distances_Å": {"Cu–O": [1.964, 1.966]}, "sum_of_those_bonds'_orders": 0.39, "ligand's_intrinsic_charge_e": -0.8}, {"ligand": "PH3", "count": 1, "distances_Å": {"Cu–P": 2.119}, "bond_order": 0.54, "relaxed_force_constant_N_per_m": 166, "ligand's_intrinsic_charge_e": 0.14}], "angles_degrees": {"O–Cu–O": [94], "O–Cu–P": [133]}, "centre's_charge_e": {"intrinsic": 0.66, "Bader": 0.59}, "dipole_moment_D": 5.56, "highest_filled_level_eV": -6.98, "orbital_gap_eV": 4.78, "zero_point_energy_kJ_per_mol": 247.6, "entropy_at_298_K_J_per_mol_K": 551, "strongest_harmonic_infrared_bands_[cm⁻¹,km/mol]": [[1191, 500], [1233, 478], [1281, 446], [1548, 266], [1704, 418]], "atoms_Å": "Cu 0.000 0.000 0.000; F -2.184 0.163 -4.087; C -2.882 0.620 -3.046; F -4.150 0.235 -3.207; F -2.854 1.953 -3.086; C -2.261 0.116 -1.730; O -1.075 0.475 -1.576; C -3.054 -0.655 -0.882; C -2.582 -1.156 0.330; C -3.541 -1.997 1.192; F -3.705 -1.426 2.387; F -4.748 -2.142 0.642; F -3.034 -3.217 1.385; O -1.451 -1.020 0.844; H -4.067 -0.872 -1.173; P 1.991 0.437 0.578; H 2.799 -0.576 1.135; H 2.197 1.412 1.575; H 2.927 0.927 -0.358"}}, {"species": "Cu(hfac)", "name": "(hexafluoroacetylacetonato)copper", "formula": "C5HCuF6O2", "spin": "singlet", "spins_tried": ["singlet", "triplet"], "starts_relaxed": {"by the learned potential": 30, "by DFT, until clearly higher": 4}, "in_PBE0-D3(BJ)": {"bonds_to_the_centre": [{"ligand": "hfac", "count": 1, "binds": "by 2 of its 2 possible donor atoms", "distances_Å": {"Cu–O": [1.897, 1.897]}, "sum_of_those_bonds'_orders": 0.55, "ligand's_intrinsic_charge_e": -0.76}], "angles_degrees": {"O–Cu–O": [110]}, "centre's_charge_e": {"intrinsic": 0.76, "Bader": 0.74}, "dipole_moment_D": 2.57, "highest_filled_level_eV": -7.0, "orbital_gap_eV": 4.3, "zero_point_energy_kJ_per_mol": 176.5, "entropy_at_298_K_J_per_mol_K": 475, "strongest_harmonic_infrared_bands_[cm⁻¹,km/mol]": [[1197, 508], [1225, 279], [1237, 415], [1288, 374], [1522, 434]], "atoms_Å": "Cu 0.000 0.000 0.000; F -2.976 2.127 3.443; C -1.777 1.558 3.316; F -1.729 0.519 4.149; F -0.861 2.445 3.707; C -1.475 1.092 1.879; O -0.338 0.563 1.779; C -2.459 1.305 0.907; C -2.400 0.966 -0.449; C -3.621 1.309 -1.325; F -4.114 0.197 -1.870; F -3.256 2.127 -2.312; F -4.604 1.901 -0.646; O -1.486 0.406 -1.107; H -3.364 1.785 1.241"}}, {"species": "PH3", "name": "phosphine", "formula": "H3P", "smiles": "P", "spin": "singlet"}], "run_times": ["search over shapes, conformers and spins, with the learned potential OrbMol-v2, 3 runs (4 to 19 atoms): 8 to 128 s each on 4 vCPUs (AMD EPYC).", "PBE0-D3(BJ) relaxations and vibrations, in the DFT code (19 atoms): 613 s on 16 vCPUs (AMD EPYC).", "single points in four functionals, with PBE0's charges and bond orders, in the DFT code (19 atoms): 142 s on 16 vCPUs (AMD EPYC).", "PBE0-D3(BJ) relaxations and vibrations, in the DFT code (15 atoms): 491 s on 8 vCPUs (AMD EPYC).", "single points in four functionals, with PBE0's charges and bond orders, in the DFT code (15 atoms): 517 s on 8 vCPUs (AMD EPYC).", "PBE0-D3(BJ) relaxations and vibrations, in the DFT code (4 atoms): 8 s on 4 vCPUs (AMD EPYC).", "single points in four functionals, with PBE0's charges and bond orders, in the DFT code (4 atoms): 8 s on 4 vCPUs (AMD EPYC).", "CCSD(T) in a triple-zeta basis, and MP2 in a quadruple-zeta one, in the DFT code (19 atoms): 44 s on one H200.", "CCSD(T) in a triple-zeta basis, and MP2 in a quadruple-zeta one, in the DFT code (15 atoms): 38 s on one H100.", "CCSD(T) in a triple-zeta basis, and MP2 in a quadruple-zeta one, in the DFT code (4 atoms): 4 s on 4 vCPUs (AMD EPYC).", "PBE0-D3(BJ) single points of the two unrelaxed fragments, in the DFT code (15 atoms): 49 s on 8 vCPUs (AMD EPYC)."]}